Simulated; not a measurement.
{"fragment": "SiH2N(CH3)2", "formula": "SiC2H8N", "face": "C54-TiSi₂(131)", "about": "Part of a network of reactions for the thermal atomic layer deposition of TiSi2 on itself. The slab was cut from the crystal at rev-vdW-DF2's lattice (a = 4.805, b = 8.267, c = 8.541 Å), and is 7.5 Å thick, with its lowest 50% of atoms held and Si and Ti outermost. In rev-vdW-DF2 its surface energy is 10% above that of the lowest face that was tried, (111), at chemical potentials midway between those of the film's equilibria with its two neighbouring solids. In rev-vdW-DF2's tests of this slab with Cl, CO and an adatom, a finer k-mesh than the energies' moved an energy of adsorption by up to 0.01 eV (0.8%), a wider cell (where the site was the same) by 0.008 eV (0.5%), and more held layers by 0.01 eV (0.7%), where the percentages are of those energies' mean size. By rev-vdW-DF2's static energies this ending would take up more Si even at the film's Si-poor limit, so a lone fragment here binds to a face that would probably be partly covered. The film is taken to be this form of the crystal, though it may grow in another, or be amorphous.", "method": "Plane-wave PAW DFT. rev-vdW-DF2 made the structures and vibrations, from starts that learned potentials proposed, and r²SCAN+rVV10, optB88-vdW and RPBE are single points on those structures. optB88-vdW is close kin to rev-vdW-DF2, so their agreement shows little, and RPBE has no dispersion, so it binds large fragments too weakly. A star marks what is adsorbed. Each fragment is alone in its cell on a clean face, where a film that grows is crowded and rough. Energies are electronic, with no zero-point energy unless they say so. The slab is Ti24Si48, with its lowest 36 atoms held, in a cell of 1.11 nm² by 25 Å, with a dipole correction. Its k-mesh is 2×2 shifted for structures and 3×3 shifted for energies, which are extrapolated from a Gaussian smearing of 0.2 eV. Each energy had a search for lower electronic states. rev-vdW-DF2's also tested for a magnet, and the other methods have spin only where it found one. Free molecules and solids were relaxed in rev-vdW-DF2 too, in cells and meshes of their own, and each method has one cutoff for them and the slab. Atoms count as bonded within 1.22 times the sum of their covalent radii plus 0.1 Å, and hollows of different stacking aren't told apart. Wavenumbers are with the slab held still, so by the reduced mass the stretch of a bond to one of its atoms is too low, by up to about half where that atom is much the lighter.", "search": "The learned potential PET-MAD relaxed 112 starts, which were made by docking it at random sites. It then tried 64 changes to the lowest. Another learned potential relaxed 144 more starts. DFT relaxed 4 of the proposed structures.", "known_errors": ["Against 9 binding energies of H, O and small molecules on Ru, Rh and Ir, derived from measurements, the mean absolute error was 0.33 eV (29% of the mean size) in rev-vdW-DF2, 0.49 (43%) in r²SCAN+rVV10, 0.33 (29%) in optB88-vdW and 0.29 (25%) in RPBE. In rev-vdW-DF2, all of them were too strong. RPBE's error is mostly that of NH₃ and two alkanes, which it binds too weakly or not at all. In rev-vdW-DF2, 7 differences between them of over 0.2 eV (0.61 on average) were 25% off, and 100% had the right sign. So rev-vdW-DF2 missed our pass mark (0.2 eV and 25%, with differences under 50% off and 85% right in sign). Trends between faces are barely tested. No measured case had a halogen, a precursor or a large ligand, or was on Mo or a compound.", "A random 75 early fragments were searched again, about three times as hard and from another seed. In rev-vdW-DF2 that found a state over 0.1 eV lower (3% of a mean formation energy) in 6 of them, by at most 0.8 eV. The larger ones among them had had about 50 to 65 starts on PET-MAD, where later ones have 112."], "first_starts_that_became_something_else_on_PET-MAD": {"SiHN(CH3)2* + H*": 7}, "formation_energy_eV": {"reaction": "2 CH4(g) + NH3(g) + SiH4(g) → SiH2N(CH3)2* + 3.5 H2(g)", "rev-vdW-DF2": -0.64, "r²SCAN+rVV10": -0.56, "optB88-vdW": -0.61, "RPBE": 0.94, "range": "1.58 eV, 230% of their mean size (0.08 eV without RPBE)", "signs": "differ, but only by RPBE's"}, "in_rev-vdW-DF2": {"bonded": "N to 1 Ti; Si to 3 Si and 2 Ti; H to 1 Ti", "bonds_to_the_slab_Å": {"N5–Ti(s)": [2.22], "Si10–Si(s)": [2.51, 2.61, 2.61], "Si10–Ti(s)": [2.73, 2.96], "H12–Ti(s)": [1.92]}, "own_bonds_Å": {"C1–N5": 1.48, "N5–C6": 1.48, "N5–Si10": 1.88, "Si10–H11": 1.51, "Si10–H12": 1.67}, "bader_charge_e": -0.31, "bader_charges_e": {"C1": 0.28, "N5": -1.37, "C6": 0.29, "Si10": 1.68}, "work_function_eV": {"clean": 4.38, "with_it": 4.04}, "d_band_centre_of_the_bonded_atoms_when_clean_eV": 0.95, "largest_move_of_a_slab_atom_Å": 0.18, "wavenumbers_cm-1": "90 113 136 164 190 217 228 267 322 355 432 504 519 697 802 880 1012 1075 1091 1135 1199 1232 1264 1385 1411 1419 1431 1437 1448 2010 2896 2904 2961 2967 3000 3002", "poses_and_their_eV_above_it_on_the_structures_mesh": [["N to 1 Ti; Si to 3 Si and 2 Ti; H to 1 Ti", 0.0], ["N to 1 Ti; C to 1 Ti; Si to 3 Si and 2 Ti; H to 1 Ti", 0.03], ["N to 1 Ti; Si to 3 Si and 2 Ti; H to 1 Ti", 0.23], ["N to 1 Ti; Si to 1 Si and 2 Ti; H to 1 Ti", 0.3]], "structure_Å": "C1 0.00 0.00 2.94; H2 -0.49 -0.23 3.90; H3 -0.51 0.86 2.49; H4 1.05 0.27 3.14; N5 -0.05 -1.17 2.04; C6 0.54 -2.34 2.74; H7 0.50 -3.23 2.10; H8 -0.02 -2.55 3.67; H9 1.59 -2.14 2.98; Si10 -1.77 -1.45 1.32; H11 -2.59 -0.89 2.46; H12 -2.08 -3.04 1.72; Ti(s) 0.76 -0.56 0.07; Si(s) -0.63 -2.54 -0.76; Si(s) -3.53 -1.32 -0.60; Si(s) -1.79 0.62 -0.11; Ti(s) -2.74 -3.65 0.03"}, "run_times": ["a search for a fragment's poses with the learned potential PET-MAD (84 atoms): 326 s on 16 vCPUs (AMD EPYC).", "relaxations with a learned potential, and not DFT (84 atoms): 22 s on one shared H100.", "rev-vdW-DF2 relaxation of a slab, 5 runs (72 to 84 atoms): 31 to 165 s each on 16 vCPUs (AMD EPYC, Intel Xeon).", "rev-vdW-DF2 single point on a slab, with a search for lower electronic states, 4 runs (72 to 84 atoms): 14 to 344 s each on 16 vCPUs (AMD EPYC).", "r²SCAN+rVV10 single point on a slab, with a search for lower electronic states, 2 runs (72 to 84 atoms): 104 to 190 s each on 16 vCPUs (AMD EPYC, Intel Xeon).", "optB88-vdW single point on a slab, with a search for lower electronic states, 2 runs (72 to 84 atoms): 31 to 57 s each on 16 vCPUs (AMD EPYC).", "RPBE single point on a slab, with a search for lower electronic states, 2 runs (72 to 84 atoms): 30 to 40 s each on 16 vCPUs (Intel Xeon).", "rev-vdW-DF2 force constants of an adsorbate by finite differences in the DFT code, 2 runs (84 atoms): 301 to 824 s each on 16 vCPUs (AMD EPYC, Intel Xeon)."]}